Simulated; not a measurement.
{"formula": "CrTiWO6", "space_group": "P4_2nm", "property": "relaxed structure and formation energy", "method": {"name": "r²SCAN+U (U = 1 eV on Cr, 1.4 eV on Ti and 3 eV on W)", "program": "dft", "known_error": "On oxides and halides with a U in our tests, it missed measured formation enthalpies by 0.03 eV per atom and volumes by 1% on average. Its competing phases and elements may have used any of our builds. Put on one zero, their energies agreed within 0.13 meV per atom in nine of ten, but about one magnetic run in fifty ended in another state."}, "notes": ["A learned potential took the relaxation's first steps, and DFT finished it. No distortion of lower symmetry was looked for, except any that an order of spins or orbitals brings, so the crystal may be unstable against one.", "The values with spin–orbit coupling rest on a further run, with no atom moved and the spins started along c. All the others leave it out.", "The hull is built from a list of measured and predicted phases of these elements, in the same method. Most of those were relaxed by a learned potential and then loosely by DFT, which in a few left the potential's cell as it was.", "The energies of the metals with a U, and of O₂, F₂ and Cl₂, each have a shift that is fitted to measured formation enthalpies.", "A label such as O1 counts that element's sites, in the structure's order.", "The formation energy is relative to Cr's fitted energy, Ti's fitted energy, W's fitted energy and O₂'s fitted energy.", "Our list of phases has no other structure of this formula, so none was compared.", "The formation energy isn't corrected for spin–orbit coupling.", "The gap in r²SCAN+U may be too narrow, but a U on Mo or W can also open a gap in a crystal that is really a metal.", "The magnetic orders were compared without spin–orbit coupling, which is strong on W, and can change which is lowest.", "r²SCAN+U can choose the wrong magnetic order, or give one to a crystal that really has none."], "caution": "Some of these results are doubtful; see the notes after them.", "structure": {"cell": {"a": 4.573, "c": 9.117}, "sites": [["Cr", "2a", 0, 0, 0], ["Ti", "2a", 0, 0, 0.3384], ["W", "2a", 0, 0, 0.6665], ["O", "4c", 0.196, 0.196, 0.4956], ["O", "4c", 0.1961, 0.1961, 0.833], ["O", "4c", 0.2016, 0.2016, 0.167]], "relaxed_in": "r²SCAN+U (U = 1 eV on Cr, 1.4 eV on Ti and 3 eV on W)", "before_relaxation": {"source": "a calculated one from the Alexandria database", "space_group": "P4_2nm", "cell": {"a": 4.645, "c": 9.241}, "sites": [["Cr", "2a", 0, 0, 0], ["Ti", "2a", 0, 0, 0.3376], ["W", "2a", 0, 0, 0.6667], ["O", "4c", 0.1945, 0.1945, 0.4945], ["O", "4c", 0.1978, 0.1978, 0.8328], ["O", "4c", 0.1998, 0.1998, 0.1686]]}}, "values": {"formation_energy_eV_per_atom": -2.603, "energy_above_hull_meV_per_atom": 6, "band_gap_eV": 1.2, "gap_is_direct": false, "least_direct_gap_eV": 1.23, "density_g_per_cm3": 6.62, "volume_Å3_per_atom": 10.59, "magnetic_order": "ferromagnetic", "kind_of_order_is_decided_in_this_method": true, "net_moment_μB_per_formula_unit": 4.0, "band_gap_with_spin_orbit_eV": 1.2, "dimensions_of_bonding": 3, "is_polar": true, "nearest_neighbours_Å": {"Ti–O": 1.91, "W–O": 1.93, "Cr–O": 1.97}, "neighbours": {"Cr": "6 O (2 at 1.97, 2 at 1.98 and 2 at 2.00 Å) [CrO₆ octahedron, angles 80 to 100°]", "Ti": "6 O (2 at 1.91, 2 at 1.97 and 2 at 2.04 Å) [TiO₆ octahedron, angles 80 to 99°]", "W": "6 O (2 at 1.93, 2 at 1.98 and 2 at 2.01 Å) [WO₆ octahedron, angles 78 to 101°]", "O1": "1 Ti at 1.91 Å, 1 Cr at 1.97 Å and 1 W at 2.01 Å", "O2": "1 Ti at 1.97 Å, 1 W at 1.98 Å and 1 Cr at 1.98 Å", "O3": "1 W at 1.93 Å, 1 Cr at 2.00 Å and 1 Ti at 2.04 Å"}, "shortest_distances_of_other_pairs_Å": {"Ti–W": 2.99, "Cr–W": 3.04, "Cr–Ti": 3.09}, "lowest_mixture_of_other_formulas": [{"formula": "CrWO4", "space_group": "Cmmm", "share_of_atoms": 0.667, "formation_energy_eV_per_atom": -2.262, "structure_is_from": "the Materials Project"}, {"formula": "TiO2", "space_group": "I4_1/amd", "share_of_atoms": 0.333, "formation_energy_eV_per_atom": -3.301, "structure_is_from": "the Materials Project"}], "energy_above_that_mixture_meV_per_atom": 6}, "notes_on_the_results": {"notes": ["Through its 6 O, Cr shares edges with 1 Ti and 1 W, and corners with 4 Ti and 4 W. Through its 6 O, Ti shares edges with 1 Cr and 1 W, and corners with 4 Cr and 4 W. Through its 6 O, W shares edges with 1 Cr and 1 Ti, and corners with 4 Cr and 4 Ti.", "The TiO₂ in the mixture lies 8 meV per atom below its usual form, which is in space group P4_2/mnm (COD 9001681).", "Occupations of the d shells' natural orbitals, out of 1 for each spin, with U = 1 eV on Cr and 1.4 eV on Ti and 3 eV on W: Cr, majority 0.98, 0.97, 0.96, 0.33, 0.29 and minority 0.23, 0.22, 0.09 × 2, 0.07; Ti, majority 0.31, 0.30, 0.19, 0.18, 0.13 and minority 0.29, 0.28, 0.16, 0.15, 0.12; W, majority 0.95, 0.39, 0.36, 0.33, 0.30 and minority 0.36, 0.35, 0.25 × 2, 0.16.", "The electrons with a U may settle in several states, and this is the lowest that a search found in this cell.", "The band gap is indirect, from R to a point near k = (0.23, 0.23, 0). Both edges of the gap belong to the majority spin. The least direct gap within one spin lies at a point near k = (0.23, 0.23, 0.02). Here k is in the reciprocal axes of the conventional cell."]}, "run_times": {"relaxation_and_ground_state": ["The learned potential PET-OMat, first guess at the structure, which DFT may not use (18 atoms): 9 s on 4 vCPUs (Intel Xeon).", "r²SCAN+U single point, 17 runs: from 11 s (18 atoms, 75 k-points, light settings) to 36 s (18 atoms, 196 k-points, spin-polarised) on 4 vCPUs (AMD EPYC), summing to 6.7 min.", "r²SCAN+U single point, 10 runs (spin-polarised): from 19 s (36 atoms, 32 k-points, light settings) to 1.8 min (36 atoms, 98 k-points) on 16 vCPUs, summing to 7.0 min.", "r²SCAN+U search for the lowest filling of the orbitals, 2 runs (18 atoms, 18 k-points, spin-polarised, light settings): 13 to 51 s each on 4 vCPUs (AMD EPYC).", "r²SCAN+U relaxation, 3 runs (spin-polarised): from 15 s (18 atoms, 75 k-points, 7 steps) to 68 s (36 atoms, 32 k-points, 6 steps) on 16 vCPUs (AMD EPYC), summing to 1.9 min.", "r²SCAN+U single point with band energies, 3 runs (18 atoms, 196 k-points, spin-polarised): from 18 s (bands at 18 k-points) to 23 s (bands at 39 k-points) on 16 vCPUs (AMD EPYC), summing to 63 s.", "r²SCAN+U single point with band energies (18 atoms, 36 k-points, bands at 18 k-points, spin-polarised): 20 s on 4 vCPUs (AMD EPYC).", "r²SCAN+U+SOC single point with band energies (18 atoms, 36 k-points, bands at 18 k-points): 48 s on 16 vCPUs (AMD EPYC).", "Together these used 3.4 vCPU-hours."]}}